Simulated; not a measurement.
{"formula": "FeRh", "space_group": "Pm-3m", "property": "dilute substitutional solute", "of": {"solute": "Si"}, "method": {"name": "r²SCAN supercell, relaxed in a fixed cell and corrected for its strain", "program": "dft", "known_error": "In pure non-magnetic metals, plain r²SCAN missed 22 measured heats of solution by 0.13 eV on average and up to 0.5, 32 changes of volume by 0.6 Å³ and up to 3.8, with transition metals' the worst, and 18 bindings with a vacancy by 0.07 eV and up to 0.2, and all three heats at saturation were 0.3 to 0.7 eV too high; no compound was checked; no magnet was checked in this functional."}, "notes": ["One atom of Si took the place of one of Fe or Rh in a ferromagnetic supercell of 64 atoms that repeats every 10.4 Å, and the atoms were relaxed in the fixed cell. Each of two unlike sites was calculated.", "The remaining notes are on the crystal's structure and ground state.", "r²SCAN can give a metal moments that are too large, or that the real one lacks, and can choose the wrong order."], "caution": "The crystal's structure or ground state is in some doubt; see the notes after the results.", "values": {"replaces": "Fe", "heat_of_solution_from_its_element_eV": -1.83, "chemical_potential_of_the_replaced_atom_for_that_heat_from_its_element_eV": -0.46, "heat_of_solution_at_saturation_eV": 0.16, "change_of_volume_Å3_per_solute_atom": -2.6}, "structure": {"cell": {"a": 2.992}, "sites": [["Fe", "1a", 0, 0, 0], ["Rh", "1b", 0.5, 0.5, 0.5]], "relaxed_in": "r²SCAN", "starting_structure": "a measured one from the Crystallography Open Database"}, "ground_state": {"method": "r²SCAN", "program": "dft", "energy_above_hull_meV_per_atom": 0, "magnetic_order": "ferromagnetic"}, "notes_on_the_results": {"notes": ["Its heat of solution on Fe is −1.83 eV, counted from Si (space group Fd-3m), so dissolving it gives off heat. That is for the growth of the host that favours the solute most, with a chemical potential, counted from the element at 0 K, of −0.46 eV for Fe, in equilibrium with solid FeRh₇ from Alexandria. The heat would be 0.89 eV on Rh, in the growth that favours each. So those differences needn't be site preferences. The Si prefers the site of Fe to that of Rh by 3.03 eV where the host is grown poorest in Fe, and the site of Fe to that of Rh by 2.42 eV where it is poorest in Rh. At saturation the heat on Fe is 0.16 eV, with chemical potentials, counted from the elements at 0 K, of −1.68 eV for Si and −0.16 eV for Fe, in equilibrium with solid Fe₉Rh₇ (structure by analogy) and solid FeRh₄Si₂ from Alexandria. That heat depends on how stable solid Fe₉Rh₇ and solid FeRh₄Si₂ really are, for which only a predicted structure was used. The higher the heat at saturation, the less dissolves.", "With the Si on Fe, relaxing moves the nearest atoms: 8 Rh by 0.07 Å inwards; 6 Fe by 0.04 Å outwards. The Si stays on the site, and as nearest neighbours has 8 Rh at 2.52 Å and 6 Fe at 3.04 Å. By the cell's stress and the host's bulk modulus, each atom of Si would shrink the crystal by 2.6 Å³, or 19% of a mean atom's volume. The Si has next to no moment. It changes the crystal's net moment by −5.00 μB.", "On Rh the Si would change the volume by −2.8 Å³, and has 8 Fe at 2.55 Å and 6 Rh at 3.02 Å.", "No site between the atoms was calculated. Each cell was relaxed again after the Si had been pushed 0.3 Å off its place, so that no symmetry could hold it. That gained no more than 0.02 eV. A lower form may still have been missed. Zero-point motion and the entropy of vibrations are left out.", "The remaining notes are on the crystal's structure and ground state.", "The ground state leaves out spin–orbit coupling, which is strong on Rh, and can change or remove the moments, and with them the order and any gap."]}, "run_times": {"this_property": ["Choice of a supercell: 3 s on 16 vCPUs (AMD EPYC).", "r²SCAN single point, 3 runs (2 atoms, 6,912 k-points, spin-polarised): 6 to 14 s each on 4 vCPUs (Intel Xeon), summing to 29 s.", "r²SCAN single point, 2 runs (64 atoms, 6×6×6 k-mesh, spin-polarised): 1.8 to 2.9 min each on 16 vCPUs (Intel Xeon).", "r²SCAN relaxation in a fixed cell, 6 runs (64 atoms, 3×3×3 k-mesh, spin-polarised): from 31 s (3 steps) to 7.6 min (4 steps) on 16 vCPUs (Intel Xeon), summing to 17 min.", "Together these used 5.9 vCPU-hours.", "Its runs, timed or not, include those on the perfect crystal, but not any shared ones behind its elements' energies and its competing phases."]}}